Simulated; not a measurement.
{"formula": "SrTaO2N", "space_group": "I4/mcm", "property": "effective masses", "method": {"name": "r²SCAN without spin–orbit coupling or phonons, as the bare bands' conductivity masses, averaged over each edge's carriers at 300 K", "program": "The DFT code and BoltzTraP2 26.3.1", "known_error": "In our tests against HSE06 with spin–orbit coupling, r²SCAN's mean masses were 8% off for the electrons of 12 semiconductors and 13% off for the holes of nine, which were mostly too light."}, "notes": ["A carrier's mass is the harmonic mean over directions.", "The distance to the next band is the least at one k-point, among the states within 0.1 eV of the edge.", "Spin–orbit coupling on its heavy atoms can change the masses markedly.", "The remaining notes are on the crystal's structure and ground state.", "A real form can lie above another if it is made at high pressure or temperature. DFT can also misrank two forms, as r²SCAN puts rutile above anatase, and hcp Co above bcc.", "The gap in r²SCAN is typically 20 to 30% too narrow, by our tests."], "caution": "The crystal's structure or ground state is in some doubt; see the notes after the results.", "values": {"electron_mass_mₑ": 0.5, "electron_masses_by_direction_mₑ": {"in the ab plane": 0.39, "along c": 1.1}, "electron_density_of_states_mass_mₑ": 0.99, "effective_density_of_conduction_states_at_300_K_per_cm3": 2.5e+19, "conduction_bottom_at": "Γ", "distance_to_the_next_conduction_band_eV": 0.01, "hole_mass_mₑ": 0.41, "hole_masses_by_direction_mₑ": {"in the ab plane": 2.4, "along c": 0.15}, "hole_density_of_states_mass_mₑ": 0.88, "effective_density_of_valence_states_at_300_K_per_cm3": 2.1e+19, "valence_top_at": "Γ", "distance_to_the_next_valence_band_eV": 0.31}, "structure": {"cell": {"a": 5.622, "c": 8.19}, "sites": [["Sr", "4b", 0, 0.5, 0.25], ["Ta", "4c", 0, 0, 0], ["O", "8h", 0.2026, 0.7026, 0], ["N", "4a", 0, 0, 0.25]], "relaxed_in": "r²SCAN", "starting_structure": "a calculated one from the Materials Project"}, "ground_state": {"method": "r²SCAN", "program": "dft", "energy_above_hull_meV_per_atom": 48, "magnetic_order": "none"}, "notes_on_the_results": {"notes": ["The remaining notes are on the crystal's structure and ground state.", "The crystal lies 48 meV per atom above another structure of this formula, one from the Materials Project in space group Pmc2_1."]}, "run_times": {"this_property": ["r²SCAN single point with band energies, 2 runs (10 atoms, 75 k-points): 9 s (bands at 50 k-points) and 22 s (bands at 180 k-points) on 4 vCPUs (Intel Xeon).", "r²SCAN single point with band energies, 4 runs (10 atoms, 75 k-points): from 8 s (bands at 247 k-points) to 11 s (bands at 320 k-points) on 16 vCPUs, summing to 38 s.", "BoltzTraP2, band interpolation and Boltzmann transport (10 atoms, 6 bands, 699 irreducible k-points): 38 s on 4 vCPUs (AMD EPYC).", "Together these used 15 vCPU-minutes."]}}